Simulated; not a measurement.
{"reaction": "GaMe2(iPr) → GaMe2 + iPr", "what": "Loss of iPr from isopropyldimethylgallium as a radical, in the gas", "ligands": {"Me": "methyl", "iPr": "isopropyl"}, "about": "Each species is calculated as one uncharged molecule in vacuum, in its lowest form found, whatever its form in a real solid, liquid or vapour. Molecules are chosen to fill series, and some have never been made.", "series": ["Loss of iPr from MMe2(iPr) as a radical, in the gas", "Loss of X from GaMe2X as a radical, in the gas", "Loss of iPr from Ga(iPr)Z2 as a radical, in the gas"], "method": {"program": "The DFT code, in Gaussian basis sets, with all electrons and scalar relativity (X2C).", "structures": "Shapes, conformers and spins were searched with the learned potential OrbMol-v2. The lowest few of each spin were then relaxed in PBE0-D3(BJ), which also gave the harmonic vibrations. That used x2c-TZVPPall on C and H, and the energies' basis on other atoms.", "energies": "Single points on those structures, each with a search for lower electronic states, in x2c-TZVPPall (quadruple zeta from K on) with added diffuse functions, and with no counterpoise correction. Open shells are unrestricted, and so is a singlet where that lowers it. Each species has the spin that is lowest in ωB97M-V, which is the main method. ωB97M(2) is a double hybrid.", "CCSD(T)": "On restricted Hartree–Fock orbitals, in x2c-TZVPPall, plus MP2's change on going to x2c-QZVPPall with added diffuse functions. Hf to Hg instead have cc-pwCVTZ-PP and cc-pwCVQZ-PP, with core potentials. The valence is correlated, with any shells just under it, and the rest is frozen. It isn't extrapolated to a complete basis.", "thermal_terms": "An ideal gas at 1 bar, of rigid rotors with PBE0-D3(BJ)'s unscaled harmonic vibrations. The entropy of modes under about 100 cm⁻¹ is damped by Grimme's formula. Only one conformer counts, so entropies and free energies of floppy molecules are rough. All the methods share these terms, and the spin–orbit shift.", "charges_and_bond_orders": "Intrinsic charges and spin populations come from the DFT code's own form of intrinsic atomic orbitals, and bond orders are Wiberg–Mayer indices in similar orbitals.", "spin_orbit_coupling": "Only degenerate radicals' first-order lowering is counted, from their PBE0 orbitals, or for a free atom from the DFT code's built-in PBE atom."}, "check_against_measurements": "This reaction counts as unchecked, as the check had too few cases like it. On 36 measured main-group bond enthalpies (nearly all to H, halogens or alkyls, and none of them to Ga or In), ωB97M-V is off by a mean of 10 kJ/mol (3.1%), and passes the marks that were set beforehand.", "check_of_the_search": "Of 139 random reactions that were searched again, with 2.5 times the effort and other random starts, 0 of 263 species and 2 of 32 saddles came out over 4 kJ/mol lower. The largest fall in a barrier was 41 kJ/mol (13%). The reaction enthalpies moved by a mean of 0.1 kJ/mol (0.04%). That leaves out 1 whose repeat hadn't ended.", "products_less_reactants": {"enthalpy_at_298_K_kJ_per_mol": {"ωB97M-V": 276.1, "PBE0-D3(BJ)": 262.1, "r²SCAN-D4": 247.9, "ωB97M(2)": 283.9, "CCSD(T)": 285.7}, "agreement": "The 5 values agree on its sign. They span 38 kJ/mol, or 14% of ωB97M-V's.", "its_parts_kJ_per_mol": {"ωB97M-V electronic energy": 288.7, "spin–orbit shift": 0.0, "PBE0-D3(BJ) zero-point energy": -15.4, "heating to 298 K": 2.8}, "PBE0-D3(BJ)_entropy_at_298_K_J_per_mol_K": 181, "ωB97M-V_Gibbs_energy_at_1_bar_kJ_per_mol": {"298 K": 222, "500 K": 185, "700 K": 147}, "D3(BJ)_dispersion's_part_of_PBE0's_value_kJ_per_mol": 11.1}, "the_broken_bond_in_PBE0-D3(BJ)": {"ligand": "iPr", "distances_Å": {"Ga–C": 1.983}, "bond_order": 0.83, "relaxed_force_constant_N_per_m": 211, "ligand's_intrinsic_charge_e": -0.29, "ligand's_Bader_charge_e": -0.42, "electronic_energy_to_part_the_unrelaxed_fragments_kJ_per_mol": 315, "their_relaxation_afterwards_kJ_per_mol": {"the rest": -2, "the ligand": -38}}, "ceilings_on_the_rate": {"method": "A rough ceiling, as no path was searched: the equilibrium constant, times the rate at which the two products would rejoin if every collision of hard spheres 5 Å across did so, and at most kT/h. A barrier to rejoining, a change of spin or the need to line up makes the real rate lower, perhaps by powers of ten. It's the forward rate alone, in the high-pressure limit, so a small molecule at a reactor's pressure can be far slower, and a surface far faster. The rates aren't checked against measurements, and an error of 10 kJ/mol changes one 8-fold at 300 °C. The methods share their entropies, whose error can be tenfold too, and isn't in the spread.", "200 °C": {"log10_of_the_rate_per_s": {"ωB97M-V": -11.1, "PBE0-D3(BJ)": -9.5, "r²SCAN-D4": -8.0, "ωB97M(2)": -11.9, "CCSD(T)": -12.1}, "spread_across_methods_in_powers_of_ten": 4.2, "in_ωB97M-V": {"set_by": "the products' parting", "ΔH_kJ_per_mol": 275, "log10_of_the_prefactor_of_exp(−ΔH/RT)_per_s": 19.3}}, "300 °C": {"log10_of_the_rate_per_s": {"ωB97M-V": -5.8, "PBE0-D3(BJ)": -4.5, "r²SCAN-D4": -3.2, "ωB97M(2)": -6.5, "CCSD(T)": -6.7}, "spread_across_methods_in_powers_of_ten": 3.4, "in_ωB97M-V": {"set_by": "the products' parting", "ΔH_kJ_per_mol": 274, "log10_of_the_prefactor_of_exp(−ΔH/RT)_per_s": 19.2}}, "400 °C": {"log10_of_the_rate_per_s": {"ωB97M-V": -2.1, "PBE0-D3(BJ)": -1.0, "r²SCAN-D4": 0.1, "ωB97M(2)": -2.7, "CCSD(T)": -2.8}, "spread_across_methods_in_powers_of_ten": 2.9, "in_ωB97M-V": {"set_by": "the products' parting", "ΔH_kJ_per_mol": 273, "log10_of_the_prefactor_of_exp(−ΔH/RT)_per_s": 19.2}}}, "species": [{"species": "GaMe2(iPr)", "name": "isopropyldimethylgallium", "formula": "C5H13Ga", "spin": "singlet", "starts_relaxed": {"by the learned potential": 24, "by DFT, until clearly higher": 2}, "in_PBE0-D3(BJ)": {"bonds_to_the_centre": [{"ligand": "Me", "count": 2, "distances_Å": {"Ga–C": 1.965}, "bond_order": 0.88, "relaxed_force_constant_N_per_m": 225, "ligand's_intrinsic_charge_e": -0.31}, {"ligand": "iPr", "count": 1, "distances_Å": {"Ga–C": 1.983}, "bond_order": 0.83, "relaxed_force_constant_N_per_m": 211, "ligand's_intrinsic_charge_e": -0.29}], "angles_degrees": {"C–Ga–C": [119, 122]}, "centre's_charge_e": {"intrinsic": 0.91, "Bader": 1.3}, "dipole_moment_D": 0.16, "highest_filled_level_eV": -6.71, "orbital_gap_eV": 6.07, "zero_point_energy_kJ_per_mol": 429.5, "entropy_at_298_K_J_per_mol_K": 429, "strongest_harmonic_infrared_bands_[cm⁻¹,km/mol]": [[580, 54], [763, 88], [3015, 112], [3074, 73], [3105, 59]], "atoms_Å": "Ga 0.000 0.000 0.000; C 0.927 0.589 1.630; H 0.883 -0.150 2.429; H 0.497 1.525 1.997; H 1.978 0.794 1.407; C -0.766 -1.803 -0.157; H -1.827 -1.747 -0.416; H -0.664 -2.385 0.759; H -0.274 -2.348 -0.968; C 0.971 2.267 -1.578; C -0.175 1.264 -1.518; C -0.370 0.556 -2.854; H 0.815 3.010 -2.369; H 1.924 1.773 -1.793; H 1.094 2.809 -0.637; H -1.097 1.821 -1.295; H 0.515 -0.024 -3.131; H -0.547 1.271 -3.666; H -1.216 -0.135 -2.834"}}, {"species": "GaMe2", "name": "dimethylgallium", "formula": "C2H6Ga", "spin": "doublet", "⟨S²⟩_in_ωB97M-V": 0.752, "starts_relaxed": {"by the learned potential": 16, "by DFT, until clearly higher": 1}, "in_PBE0-D3(BJ)": {"bonds_to_the_centre": [{"ligand": "Me", "count": 2, "distances_Å": {"Ga–C": 1.987}, "bond_order": 0.91, "relaxed_force_constant_N_per_m": 194, "ligand's_intrinsic_charge_e": -0.29}], "angles_degrees": {"C–Ga–C": [119]}, "centre's_charge_e": {"intrinsic": 0.59, "Bader": 0.81}, "centre's_intrinsic_spin_population": 0.76, "dipole_moment_D": 0.6, "highest_filled_level_eV": -4.92, "orbital_gap_eV": 3.0, "zero_point_energy_kJ_per_mol": 183.1, "entropy_at_298_K_J_per_mol_K": 323, "strongest_harmonic_infrared_bands_[cm⁻¹,km/mol]": [[501, 15], [542, 47], [774, 46], [3034, 21], [3117, 23]], "atoms_Å": "Ga 0.000 0.000 0.000; C -1.288 1.513 0.033; H -2.284 1.221 0.361; H -0.901 2.288 0.702; H -1.352 1.936 -0.973; C 1.880 0.365 -0.533; H 2.501 -0.528 -0.547; H 2.306 1.087 0.170; H 1.880 0.819 -1.527"}}, {"species": "iPr", "name": "isopropyl radical", "formula": "C3H7", "smiles": "C[CH]C", "spin": "doublet", "⟨S²⟩_in_ωB97M-V": 0.754}], "run_times": ["search over shapes, conformers and spins, with the learned potential OrbMol-v2, 3 runs (9 to 19 atoms): 12 to 114 s each on 4 vCPUs (AMD EPYC, Intel Xeon).", "PBE0-D3(BJ) relaxations and vibrations, in the DFT code (19 atoms): 164 s on 8 vCPUs (AMD EPYC).", "single points in four functionals, with PBE0's charges and bond orders, in the DFT code (19 atoms): 134 s on 8 vCPUs (AMD EPYC).", "PBE0-D3(BJ) relaxations and vibrations, in the DFT code, 2 runs (9 to 10 atoms): 15 to 87 s each on 4 vCPUs (AMD EPYC).", "single points in four functionals, with PBE0's charges and bond orders, in the DFT code, 2 runs (9 to 10 atoms): 28 to 61 s each on 4 vCPUs (AMD EPYC).", "CCSD(T) in a triple-zeta basis, and MP2 in a quadruple-zeta one, in the DFT code (19 atoms): 292 s on 16 vCPUs (AMD EPYC).", "CCSD(T) in a triple-zeta basis, and MP2 in a quadruple-zeta one, in the DFT code, 2 runs (9 to 10 atoms): 24 to 42 s each on 8 vCPUs (AMD EPYC).", "PBE0-D3(BJ) single points of the two unrelaxed fragments, in the DFT code (9 atoms): 10 s on 4 vCPUs (AMD EPYC)."]}